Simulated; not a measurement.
{"formula": "Ti8MnPd3", "space_group": "P4/mmm", "property": "relaxed structure and formation energy", "method": {"name": "r²SCAN", "program": "dft", "known_error": "On magnetic metals in our tests, it missed measured formation enthalpies by 0.08 eV per atom and volumes by 2% on average. Its competing phases and elements may have used any of our builds. Put on one zero, their energies agreed within 0.13 meV per atom in nine of ten, but about one magnetic run in fifty ended in another state."}, "notes": ["A learned potential took the relaxation's first steps, and DFT finished it. No distortion of lower symmetry was looked for, except any that an order of spins or orbitals brings, so the crystal may be unstable against one.", "The hull is built from a list of measured and predicted phases of these elements, in the same method. Most of those were relaxed by a learned potential and then loosely by DFT, which in a few left the potential's cell as it was.", "In our tests the cohesive energies of 22 transition metals missed by 0.4 eV per atom on average, and a compound carries its elements' errors in proportion.", "The states at the Fermi level are averaged over about 0.1 eV.", "A label such as Ti1 counts that element's sites, in the structure's order.", "The formation energy is relative to ω-Ti (lower in r²SCAN than its usual form), antiferromagnetic δ-Mn (lower in r²SCAN than its usual form) and fcc Pd (ferromagnetic in r²SCAN, unlike the real metal; the moments lower that metal by about 10 meV per Pd atom).", "Our list of phases has no other structure of this formula, so none was compared.", "r²SCAN can give a metal moments that are too large, or that the real one lacks, and can choose the wrong order."], "caution": "Some of these results are doubtful; see the notes after them.", "values": {"formation_energy_eV_per_atom": -0.341, "energy_above_hull_meV_per_atom": 23, "cohesive_energy_eV_per_atom": 4.76, "band_gap_eV": 0.0, "states_at_fermi_level_per_eV_per_atom": 0.81, "unenhanced_sommerfeld_coefficient_mJ_per_K2_per_mol_of_atoms": 1.92, "density_g_per_cm3": 6.64, "volume_Å3_per_atom": 15.79, "magnetic_order": "antiferromagnetic", "kind_of_order_is_decided_in_this_method": false, "net_moment_μB_per_formula_unit": 0.0, "dimensions_of_bonding": 3, "is_polar": false, "nearest_neighbours_Å": {"Ti–Mn": 2.66, "Ti–Pd": 2.73}, "neighbours": {"Ti1": "4 Pd at 2.74 Å, 9 Ti (4 at 2.79, 4 at 3.11 and 1 at 3.25 Å) and 1 Mn at 3.22 Å", "Ti2 and Ti4": "4 Pd at 2.73 Å and 9 Ti at 2.78 to 3.25 Å", "Ti3": "4 Mn at 2.66 Å and 9 Ti (4 at 2.79, 1 at 2.99 and 4 at 3.11 Å)", "Mn": "10 Ti (8 at 2.66 and 2 at 3.22 Å) and 4 Mn at 3.11 Å", "Pd1 and Pd2": "8 Ti at 2.73 to 2.74 Å and 4 Pd at 3.11 Å"}, "lowest_mixture_of_other_formulas": [{"formula": "Ti3Pd", "space_group": "Pm-3n", "share_of_atoms": 0.5, "formation_energy_eV_per_atom": -0.342, "structure_is_from": "the Materials Project"}, {"formula": "Ti2Pd", "space_group": "I4/mmm", "share_of_atoms": 0.25, "formation_energy_eV_per_atom": -0.453, "structure_is_from": "the Materials Project"}, {"formula": "Ti3Mn2Pd", "space_group": "P4/mmm", "share_of_atoms": 0.25, "formation_energy_eV_per_atom": -0.32, "structure_is_from": "OQMD"}], "energy_above_that_mixture_meV_per_atom": 23}, "structure": {"cell": {"a": 3.112, "c": 19.569}, "sites": [["Ti", "2g", 0, 0, 0.1643], ["Ti", "2g", 0, 0, 0.3302], ["Ti", "2h", 0.5, 0.5, 0.0765], ["Ti", "2h", 0.5, 0.5, 0.417], ["Mn", "1a", 0, 0, 0], ["Pd", "1b", 0, 0, 0.5], ["Pd", "2h", 0.5, 0.5, 0.2476]], "relaxed_in": "r²SCAN", "before_relaxation": {"source": "a calculated one, made by putting other elements into a structure from the Materials Project or the Crystallography Open Database and relaxing it with the learned potential PET-OMat", "space_group": "P4/mmm", "cell": {"a": 3.083, "c": 19.835}, "sites": [["Ti", "2g", 0, 0, 0.1603], ["Ti", "2g", 0, 0, 0.3282], ["Ti", "2h", 0.5, 0.5, 0.0714], ["Ti", "2h", 0.5, 0.5, 0.4157], ["Mn", "1a", 0, 0, 0], ["Pd", "1b", 0, 0, 0.5], ["Pd", "2h", 0.5, 0.5, 0.2441]]}}, "notes_on_the_results": {"notes": ["The magnetic order is undecided, since the lowest states are too close to rank with confidence."]}, "run_times": {"relaxation_and_ground_state": ["The learned potential PET-OMat, first guess at the structure, which DFT may not use (12 atoms): 7 s on 4 vCPUs (AMD EPYC).", "r²SCAN single point, 7 runs (12 atoms): from 14 s (242 k-points, light settings) to 39 s (512 k-points) on 4 vCPUs, summing to 3.6 min.", "r²SCAN single point, 9 runs (spin-polarised): from 18 s (12 atoms, 484 k-points) to 93 s (48 atoms, 64 k-points, light settings) on 16 vCPUs (AMD EPYC), summing to 6.1 min.", "r²SCAN relaxation, 4 runs: from 13 s (12 atoms, 196 k-points, 6 steps) to 73 s (24 atoms, 242 k-points, spin-polarised, 4 steps) on 16 vCPUs (AMD EPYC), summing to 2.6 min.", "r²SCAN single point (12 atoms, 242 k-points, spin-polarised, light settings): 98 s on 4 vCPUs (AMD EPYC).", "r²SCAN single point with band energies (24 atoms, 242 k-points, bands at 104 k-points, spin-polarised): 83 s on 16 vCPUs (AMD EPYC).", "Together these used 3.1 vCPU-hours."]}}